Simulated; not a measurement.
{"formula": "Y4GaSiN", "space_group": "Cmcm", "property": "electric field gradients and quadrupole couplings", "method": {"name": "r²SCAN", "program": "dft", "known_error": "In our tests on 74 crystals, 83 quadrupole couplings of various elements lay typically 10% from the measured ones, and within 25% four times in five, though small ones can be far off."}, "notes": ["The gradients are for atoms at rest. Vzz is the tensor's principal value of largest size. A coupling is the size of eQVzz/h, for the isotope's tabulated quadrupole moment Q (Stone, IAEA, INDC(NDS)-0833, 2021). A site's number counts its element's sites in the structure's order."], "caution": "Some of these results are doubtful; see the notes after them.", "values": {"sites": {"Y1": {"Vzz_1e21_V_per_m2": -6.82, "asymmetry": 0.41}, "Y2": {"Vzz_1e21_V_per_m2": -5.97, "asymmetry": 0.45}, "Y3": {"Vzz_1e21_V_per_m2": -19.8, "asymmetry": 0.14}, "Ga": {"Vzz_1e21_V_per_m2": -3.16, "asymmetry": 0.04, "Vzz_axis": "along b (towards a neighbouring Y)", "isotope": "69Ga", "quadrupole_coupling_size_MHz": 13.1, "highest_NQR_line_MHz": 6.54}, "Si": {"Vzz_1e21_V_per_m2": -2.22, "asymmetry": 0.01}, "N": {"Vzz_1e21_V_per_m2": 3.97, "asymmetry": 0.0, "isotope": "14N", "quadrupole_coupling_size_MHz": 1.96, "highest_NQR_line_MHz": 1.47}}}, "structure": {"cell": {"a": 6.485, "b": 15.331, "c": 6.483}, "sites": [["Y", "4c", 0, 0.0809, 0.25], ["Y", "4c", 0, 0.4195, 0.25], ["Y", "8d", 0.25, 0.25, 0], ["Ga", "4c", 0, 0.6132, 0.25], ["Si", "4c", 0, 0.8866, 0.25], ["N", "4c", 0, 0.2484, 0.25]], "relaxed_in": "r²SCAN", "starting_structure": "a calculated one from the Alexandria database"}, "ground_state": {"method": "r²SCAN", "program": "dft", "energy_above_hull_meV_per_atom": 78, "magnetic_order": "none"}, "notes_on_the_results": {"notes": ["By Löwdin's projections, Ga's p orbital along the axis of Vzz holds 0.98 electrons, and the two across it 0.93 each on average. These counts move charge from anions to cations, so they compare only between sites with like neighbours, and to about 0.03 electron. In our tests an imbalance of under 0.2 electron followed the gradient poorly.", "At Y1, Y2, Y3, Si and N, a coarser mesh of k-points may change the gradient by up to a quarter, or by 0.04 × 10²¹ V/m² where it is small.", "The remaining notes are on the crystal's structure and ground state.", "The ground state's bands, in r²SCAN, touch or overlap only slightly, and that functional can close a real gap."]}, "run_times": {"this_property": ["r²SCAN single point with electric field gradients, 2 runs (14 atoms): 7 s (288 k-points) and 23 s (600 k-points) on 16 vCPUs.", "r²SCAN single point (14 atoms, 288 k-points): 14 s on 16 vCPUs (Intel Xeon).", "Together these used 12 vCPU-minutes."]}}